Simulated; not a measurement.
{"formula": "CoSn(BO3)2", "space_group": "R-3", "property": "surface energy and band edges", "of": {"face": "(0 1 -1 2)", "termination": "half a plane of O, with half a plane of B2O2 at 1.06 Å, half a plane of O at 2.09 Å and CoSn at 2.84 Å beneath it as cut"}, "method": {"name": "r²SCAN+U (U = 2.3 eV on Co) on a slab, with HSE06 for the band edges that are marked so", "program": "dft", "known_error": "Magnets with a gap are untested, and on ten faces of other crystals ionisation energies were on average 0.8 eV too low in r²SCAN and 0.4 eV off in HSE06, and up to 1.7 and 1.1 too low. No slab in those tests had a U."}, "notes": ["The slab was started in the crystal's magnetic order, and no other was tried at the face.", "The band edges are the crystal's own, and leave out the face's states in the gap.", "The moments are sizes, for each element's outermost atoms, however deep those lie. Each is within a sphere whose radius is about 0.4 of its atom's shortest bond, so a change in that bond at the face changes the value by that alone.", "The cut isn't flat, but goes round some atoms.", "The cut breaks 14.9 Co–O (2.13 Å) and 7.4 Sn–O (2.07 Å) bonds per nm², for the two new faces together.", "The slab is bare and stoichiometric. A learned potential (PET-OMat) chose its cut and starting positions, from which r²SCAN+U relaxed it, with its middle held. A reconstruction may have been missed.", "The values leave out spin–orbit coupling.", "The remaining notes are on the crystal's structure and ground state.", "In our tests on oxides, the gap in r²SCAN with a U missed measured ones by 0.5 eV on average, and was about as often too wide as too narrow.", "r²SCAN+U can choose the wrong magnetic order, or give one to a crystal that really has none."], "caution": "Some of these results are doubtful; see the notes after them.", "values": {"surface_energy_J_per_m2": 1.04, "ionisation_energy_eV": 7.79, "electron_affinity_eV": 4.17, "ionisation_energy_hse06_eV": 8.31, "electron_affinity_hse06_eV": 3.84, "gap_at_face_eV": 3.52, "empty_surface_states_below_conduction_bottom_eV": 0.1, "tensile_surface_stress_averaged_over_directions_N_per_m": 1.3, "outer_atoms_move_out_from_slab_middle_A": {"O": -1.83}, "moment_within_spheres_of_topmost_atoms_μB": {"Co": 2.61}, "their_moment_within_spheres_in_the_crystal_μB": {"Co": 2.66}}, "structure": {"cell": {"a": 4.735, "c": 14.918}, "sites": [["Co", "3a", 0, 0, 0], ["Sn", "3b", 0, 0, 0.5], ["B", "6c", 0, 0, 0.2482], ["O", "18f", 0.0053, 0.2933, 0.2483]], "relaxed_in": "r²SCAN+U (U = 2.3 eV on Co)", "starting_structure": "a calculated one, made by putting other elements into a structure from the Materials Project or the Crystallography Open Database and relaxing it with the learned potential PET-OMat", "slab": {"atoms": 50, "thickness_A": 18.0, "surface_cell": {"a": 4.73, "b": 5.67, "gamma": 90.0}}}, "ground_state": {"method": "r²SCAN+U", "program": "dft", "energy_above_hull_meV_per_atom": 0, "magnetic_order": "ferromagnetic", "kind_of_order_is_decided_in_this_method": false}, "notes_on_the_results": {"notes": ["Relaxing moves O atoms by up to 2.1 Å, so the values are of a face that has rearranged, and may no longer end as it was cut.", "In HSE06 the crystal and the slab may have their open shells in different states, so its band edges are less sure.", "In the slab's middle, the orbitals that have a U started from the crystal's own filling. Near its faces they went on from a thinner slab's, which had started from that too. The free atoms were slightly shaken. Some or all of the outer Co ions ended in another filling than the crystal's. The outer ions' other fillings weren't searched, and one may lie lower.", "Another cut of this face gives 1.04 J/m².", "The remaining notes are on the crystal's structure and ground state.", "The magnetic order is undecided, since the lowest states are too close to rank with confidence."]}, "run_times": {"this_property": ["The learned potential PET-OMat, first guess at the structure, which DFT may not use (10 atoms): 12 s on 4 vCPUs (AMD EPYC).", "The learned potential PET-OMat, screening and relaxations of candidate slabs, 3 runs (at most 96 atoms): from 78 s (1 face) to 5.8 min (14 faces) on 16 vCPUs (AMD EPYC), summing to 9.2 min.", "r²SCAN+U relaxation in a fixed cell, 11 runs (spin-polarised, 6 steps): from 17 s (10 atoms, 140 k-points) to 3.1 min (100 atoms, 8 k-points, cell with vacuum) on 16 vCPUs (AMD EPYC), summing to 13 min.", "r²SCAN+U single point, 2 runs (10 atoms, spin-polarised): 13 s (135 k-points) and 16 s (140 k-points) on 4 vCPUs (AMD EPYC).", "r²SCAN+U single point, 13 runs (spin-polarised): from 9 s (20 atoms, 75 k-points) to 2.6 min (100 atoms, 15 k-points, cell with vacuum) on 16 vCPUs (AMD EPYC), summing to 9.2 min.", "r²SCAN+U single point with band energies, 4 runs (spin-polarised, cell with vacuum): from 1.7 min (50 atoms, 20 k-points, bands at 38 k-points) to 4.6 min (100 atoms, 15 k-points, bands at 29 k-points) on 16 vCPUs (AMD EPYC), summing to 10 min.", "r²SCAN+U single point with band energies, 2 runs (10 atoms, bands at 1 k-point, spin-polarised): 7 s (4×4×4 k-mesh) and 7 s (81 k-points) on 4 vCPUs (AMD EPYC).", "HSE06 single point (10 atoms, 4×4×4 k-mesh, spin-polarised): 13 s on 16 vCPUs (AMD EPYC).", "HSE06 single point, 4 runs (spin-polarised, cell with vacuum): from 21 min (30 atoms, 9 k-points) to 2.5 h (60 atoms, 6 k-points) on 16 vCPUs (AMD EPYC), summing to 4.0 h.", "HSE06 single point, with its SCF unconverged (60 atoms, 6 k-points, spin-polarised, cell with vacuum): 10 min on 16 vCPUs (AMD EPYC).", "Together these used 78 vCPU-hours.", "These runs were for 4 cuts of its faces together."]}}